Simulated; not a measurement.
{"subject": "Diffusion of one Hf adatom at a B step (with a triangular microfacet) of Co(0001)", "series": ["Adatoms at a B step (with a triangular microfacet) of Co(0001), in which the adatom changes", "Hf adatoms at a B step (with a triangular microfacet) of metals' close-packed faces, in which the substrate's metal changes"], "substrate": "The cell has Co₁₀₈ and one adatom, in 7.55 × 17.90 Å at 90°, and is 24.6 Å high. It was cut from the hcp crystal (a = 2.516 Å in RPBE, and r²SCAN+rVV10's c/a of 1.626), with close-packed rows along x, and its lowest 54 atoms are held. The slab is the vicinal (1 0 -1 8) face, whose straight steps have no kinks and lie only four or five rows apart. In RPBE the slab's moments of over 0.3 μB are all parallel. The clean slab was relaxed in each semilocal method, also from one random shake, which found nothing lower by over 0.02 eV. No other reconstruction was tried, whatever the real face does.", "method": {"RPBE": "Plane-wave PAW in the DFT code, with a cutoff of 420 eV (the middle of a smooth one), 4 × 2 k-points shifted off Γ, Gaussian smearing of 0.15 eV extrapolated to zero, and a dipole correction. Spin is collinear, with a free moment. Each site and saddle is converged to 0.03 eV/Å on DFT's own forces, and each saddle's DFT curvature along its path is negative or nearly zero, unless a doubt says otherwise. Forces had an SCF tolerance of 1e-6 eV an atom, which is looser than the default. Each energy had the default, and the program's search for lower electronic states. In a magnetic slab that search keeps the order of the slab's moments.", "r²SCAN+rVV10": "Converged in the same way at its own lattice constant (-2.1%), with a cutoff of 510 eV. RPBE's points didn't give its barriers, so it had a search of its own, from those paths.", "search": "The learned potential PET-OMat-S v1.0.0, corrected to this case's 33 RPBE points, proposed the structures. From 16 unlike places it found 6 sites and traced 5 paths between sites, and 1 exchange with one surface atom, of which DFT followed the lowest if it came within about 0.6 eV of the hops. Every energy here is DFT's, but which sites a saddle joins, and the stability of each point in other directions, rest on that corrected potential.", "left_out": "The energies have no zero-point or thermal part, and no spin–orbit coupling. The cell is neutral, and the surface has no defects but those named."}, "known_errors": ["Against 5 measured barriers along steps, r²SCAN+rVV10's median error is 35% (0.27 eV), and against 10 measured Ehrlich–Schwoebel barriers it is 0.15 eV (120% of their mean size), with 0.68 eV the worst. PBEsol's are 39% and 136%, and RPBE's 30% and 98%. Always guessing the median measured value would err by 18% and 0.05 eV (44%), so both miss our marks. It was noticed afterwards that one measured descent probably counts from a trap at the step's brink. Counted so, r²SCAN+rVV10's median error falls to 0.10 eV (85%), which still misses. Real steps have kinks, at which descent can be easier. On flat faces, mostly of metals, r²SCAN+rVV10's barriers have a median error of 26% against 87 measurements, which misses our mark of 20%.", "Against 26 measured adsorption energies of metal atoms, nearly all on metals, r²SCAN+rVV10's median error is 26% (0.53 eV; always guessing the measured median gives 15%), and it binds too strongly in 21. That misses our mark of 10%.", "A harder search from other starts, begun on another potential, was made for 7 random cases of this sort (1 slower one had not ended, and may do worse). It changed none of 27 barriers by over 0.03 eV, and 1 more had a value in only one of the searches. Rearranged structures are only met by chance, and it met one over 0.1 eV below the usual search's lowest in none of those cases.", "In 4 random cases at steps, one more layer with a finer k-mesh and more vacuum changed barriers by a mean of 0.02 eV (4% of their mean size) and at most 0.05 eV, and adsorption energies by a mean of 0.01 eV (1% or less of their mean size) and at most 0.01 eV. It changed one case's Ehrlich–Schwoebel barriers by more, from +0.09 to -0.06 eV by a hop, and from -0.07 to -0.16 by exchange. Wider terraces weren't tried. "], "meanings": "An adsorption energy is from the clean slab and the free atom, and is negative where the atom binds. The terrace's hop runs along the step, between the first and second rows behind the edge's own. A barrier for descending counts from the lowest site at the brink, or from the terrace's if the brink has none. An Ehrlich–Schwoebel barrier is the descent's saddle less that of the terrace's hop. In an exchange the adatom takes the place of an atom of the edge, and pushes it out to the step's foot. Exchange on the terrace and along the foot isn't covered, though on some (100) faces it is the terrace's easier move.", "energies_eV": {"barrier for hopping on the terrace": {"RPBE": 0.166, "r²SCAN+rVV10": 0.143}, "barrier for hopping along the step's foot": {"RPBE": 0.156, "r²SCAN+rVV10": 0.124}, "barrier for descending by a hop": {"RPBE": 1.017, "r²SCAN+rVV10": 1.189}, "Ehrlich–Schwoebel barrier, by a hop": {"RPBE": 1.029, "r²SCAN+rVV10": 1.217}, "barrier for descending by exchange": {"RPBE": 0.358, "r²SCAN+rVV10": 0.316}, "Ehrlich–Schwoebel barrier, by exchange": {"RPBE": 0.37, "r²SCAN+rVV10": 0.344}, "energy at the step's foot, from the terrace": {"RPBE": -0.558, "r²SCAN+rVV10": -0.681}, "adsorption energy at the step's foot": {"RPBE": -6.23, "r²SCAN+rVV10": -7.002}}, "rates_per_second": {"about": "At 25, 100, 250 and 400 °C, for crossing one copy of that saddle from the site that its barrier counts from, by transition-state theory with no tunnelling or recrossing. Every method takes RPBE's prefactors, which treat the adatom alone, on a held slab, as a quantum harmonic oscillator. The prefactors haven't been checked against measurements, and an error of 0.1 eV in a barrier changes a rate 49-fold at 25 °C and 5.6-fold at 400 °C.", "hopping on the terrace": {"prefactor": "1.5e12, 1.5e12, 1.5e12, 1.5e12 (from vibrations of 1.6, 1.7 and 4.7 THz at the site, and 1.9 and 4.7 THz across the saddle)", "note": "The barrier is under 3 kT from 400 °C in RPBE and r²SCAN+rVV10. The motion is then no longer by separate hops, and the rate is only a scale.", "RPBE": "2.3e9, 8.4e9, 3.7e10, 8.4e10", "r²SCAN+rVV10": "5.6e9, 1.7e10, 6.1e10, 1.2e11"}, "hopping along the step's foot": {"prefactor": "1.2e12, 1.2e12, 1.2e12, 1.2e12 (from vibrations of 1.4, 2.3 and 3.9 THz at the site, and 2.8 and 3.8 THz across the saddle)", "note": "The barrier is under 3 kT from 250 °C in r²SCAN+rVV10, and from 400 °C in RPBE. The motion is then no longer by separate hops, and the rate is only a scale.", "RPBE": "2.8e9, 9.6e9, 3.9e10, 8.4e10", "r²SCAN+rVV10": "9.9e9, 2.6e10, 7.9e10, 1.5e11"}, "descending by a hop": {"prefactor": "1.5e12, 1.5e12, 1.5e12, 1.5e12 (from vibrations of 1.5, 1.8 and 4.6 THz at the site, and 1.9 and 4.3 THz across the saddle)", "RPBE": "9.5e-6, 2.7e-2, 2.3e2, 3.6e4", "r²SCAN+rVV10": "1.2e-8, 1.3e-4, 5.2e0, 1.8e3"}, "descending by exchange": {"prefactor": "1.5e12, 1.5e12, 1.5e12, 1.5e12 (assumed to be that for hopping on the terrace, so these rates may be tenfold off or more)", "RPBE": "1.3e6, 2.1e7, 5.2e8, 3.1e9", "r²SCAN+rVV10": "6.7e6, 7.9e7, 1.3e9, 6.3e9"}}, "sites_and_saddles_in_RPBE": {"terrace site": {"nearest_neighbours_A": "1 Co at 2.36, 2 Co at 2.38", "distance_beyond_the_edge's_row_A": -3.56, "height_over_the_edge's_row_A": 1.9, "most_displaced_atom_of_the_slab": "Co, by 0.07 Å", "adatom's_Bader_charge_e": 0.98, "adatom's_Hirshfeld_moment_muB_along_the_top_layer's": -0.59, "change_in_the_work_function_eV": -0.64, "atoms_around_the_adatom_A": "Hf 0.00 0.00 0.00; Co 0.00 1.87 -1.45; Co 1.32 -0.34 -1.96; Co -1.31 -0.34 -1.96; Co -2.49 1.77 -1.42; Co 2.50 1.77 -1.42; Co 0.00 -2.40 -2.39; Co 0.00 0.86 -3.72"}, "saddle on the terrace": {"energy_over_the_terrace_site_eV": 0.166, "nearest_neighbours_A": "1 Co at 2.32, 1 Co at 2.33, 1 Co at 2.60", "distance_beyond_the_edge's_row_A": -3.12, "height_over_the_edge's_row_A": 1.93, "most_displaced_atom_of_the_slab": "Co, by 0.10 Å", "adatom's_Bader_charge_e": 0.96, "adatom's_Hirshfeld_moment_muB_along_the_top_layer's": -0.6, "change_in_the_work_function_eV": -0.65, "adatom's_rough_share_of_the_motion_along_the_path": 0.93, "atoms_around_the_adatom_A": "Hf 0.00 0.00 0.00; Co 0.43 -0.78 -2.14; Co -0.91 1.44 -1.59; Co 1.64 1.35 -1.50; Co -2.10 -0.73 -2.01; Co 2.91 -0.72 -2.04; Co 0.39 3.45 -1.17; Co -0.86 -2.83 -2.55; Co -0.87 0.43 -3.85; Co -3.39 1.37 -1.56; Co 1.66 -2.85 -2.57"}, "site at the brink": {"energy_over_the_terrace_site_eV": 0.178, "nearest_neighbours_A": "2 Co at 2.36, 1 Co at 2.42", "distance_beyond_the_edge's_row_A": -1.49, "height_over_the_edge's_row_A": 1.89, "most_displaced_atom_of_the_slab": "Co, by 0.07 Å", "adatom's_Bader_charge_e": 0.94, "adatom's_Hirshfeld_moment_muB_along_the_top_layer's": -0.63, "change_in_the_work_function_eV": -0.66, "atoms_around_the_adatom_A": "Hf 0.00 0.00 0.00; Co 1.33 -0.24 -1.94; Co -1.33 -0.23 -1.94; Co 0.00 1.92 -1.48; Co 0.00 -2.30 -2.37; Co 2.50 1.85 -1.47; Co -2.50 1.85 -1.47; Co 0.00 0.98 -3.69; Co 2.52 -2.32 -2.41; Co -2.52 -2.32 -2.41"}, "saddle of the descent by a hop": {"energy_over_the_terrace_site_eV": 1.195, "nearest_neighbours_A": "2 Co at 2.25", "distance_beyond_the_edge's_row_A": 0.75, "height_over_the_edge's_row_A": 1.63, "most_displaced_atom_of_the_slab": "Co, by 0.09 Å", "adatom's_Bader_charge_e": 0.82, "adatom's_Hirshfeld_moment_muB_along_the_top_layer's": -0.47, "change_in_the_work_function_eV": -0.63, "adatom's_rough_share_of_the_motion_along_the_path": 0.96, "atoms_around_the_adatom_A": "Hf 0.00 0.00 0.00; Co -1.34 -0.37 -1.76; Co 1.35 -0.37 -1.76; Co 0.01 -2.41 -2.12; Co 0.01 0.89 -3.39; Co -2.51 -2.46 -2.18; Co 2.52 -2.46 -2.18; Co -3.77 -0.33 -1.73"}, "saddle of the descent by exchange": {"energy_over_the_terrace_site_eV": 0.536, "nearest_neighbours_A": "1 Co at 2.42, 2 Co at 2.43, 2 Co at 2.79", "distance_beyond_the_edge's_row_A": -0.5, "height_over_the_edge's_row_A": 1.16, "most_displaced_atom_of_the_slab": "Co, by 1.59 Å, with its neighbours 2 Co at 2.37, 1 Co at 2.41, 1 Hf at 2.42 Å", "adatom's_Bader_charge_e": 1.04, "adatom's_Hirshfeld_moment_muB_along_the_top_layer's": -0.55, "change_in_the_work_function_eV": -0.48, "adatom's_rough_share_of_the_motion_along_the_path": 0.43, "atoms_around_the_adatom_A": "Hf 0.00 0.00 0.00; Co 0.00 2.31 -0.71; Co -1.32 -1.41 -1.48; Co 1.32 -1.41 -1.48; Co -2.48 0.81 -0.98; Co 2.48 0.81 -0.98; Co 0.00 -0.14 -3.12; Co 1.25 2.00 -2.70; Co -1.26 2.00 -2.70; Co 0.00 -3.44 -1.93; Co 2.51 -0.14 -3.20; Co -2.51 -0.14 -3.20"}, "site at the step's foot": {"energy_over_the_terrace_site_eV": -0.558, "nearest_neighbours_A": "1 Co at 2.47, 2 Co at 2.48, 2 Co at 2.67", "distance_beyond_the_edge's_row_A": 2.31, "height_over_the_edge's_row_A": -0.01, "most_displaced_atom_of_the_slab": "Co, by 0.10 Å", "adatom's_Bader_charge_e": 1.12, "adatom's_Hirshfeld_moment_muB_along_the_top_layer's": -0.63, "change_in_the_work_function_eV": -0.34, "atoms_around_the_adatom_A": "Hf 0.00 0.00 0.00; Co -1.30 1.15 -1.77; Co 1.30 1.15 -1.77; Co 0.00 -1.04 -2.25; Co -1.26 -2.30 -0.48; Co 1.27 -2.30 -0.48; Co -2.49 -1.00 -2.08; Co 2.50 -1.00 -2.08; Co 0.00 3.18 -1.26; Co 0.00 0.84 -3.85"}, "saddle along the step's foot": {"energy_over_the_terrace_site_eV": -0.402, "nearest_neighbours_A": "1 Co at 2.33, 1 Co at 2.37, 1 Co at 2.67, 1 Co at 2.68", "distance_beyond_the_edge's_row_A": 2.2, "height_over_the_edge's_row_A": 0.07, "most_displaced_atom_of_the_slab": "Co, by 0.19 Å", "adatom's_Bader_charge_e": 1.12, "adatom's_Hirshfeld_moment_muB_along_the_top_layer's": -0.54, "change_in_the_work_function_eV": -0.36, "adatom's_rough_share_of_the_motion_along_the_path": 0.92, "atoms_around_the_adatom_A": "Hf 0.00 0.00 0.00; Co 0.00 1.33 -1.91; Co 0.00 -2.31 -0.52; Co 1.25 -0.88 -2.20; Co -1.26 -0.88 -2.19; Co 2.51 1.21 -1.74; Co -2.52 1.21 -1.74; Co 2.49 -2.10 -0.53; Co -2.49 -2.10 -0.53; Co 1.26 3.34 -1.33; Co -1.27 3.34 -1.33; Co 0.00 -3.06 -2.77"}}, "clean_surface": {"work_function_eV": {"RPBE": 4.44, "r²SCAN+rVV10": 4.71}, "largest_Hirshfeld_moment_of_an_atom_muB": {"RPBE": 1.9, "r²SCAN+rVV10": 2.01}}, "free_atom": {"moment_muB": {"RPBE": 2.0, "r²SCAN+rVV10": 2.0}}, "run_times": ["r²SCAN+rVV10 relaxation of a bulk metal in the DFT code (2 atoms): 14 s on 8 vCPUs (AMD EPYC).", "r²SCAN+rVV10 relaxation of a clean slab (108 atoms): 947 s on 16 vCPUs (AMD EPYC).", "RPBE relaxation of a bulk metal in the DFT code (2 atoms): 13 s on 8 vCPUs (AMD EPYC).", "RPBE relaxation of a clean slab, 2 runs (108 atoms): 73 to 461 s each on 16 vCPUs (AMD EPYC).", "search for sites and paths on the learned potential PET-OMat-S v1.0.0 (109 atoms): 217 s on 8 vCPUs (AMD EPYC).", "RPBE single points that steer the search in the DFT code, 5 runs (109 atoms): 23 to 46 s each on one H100.", "search for sites and paths on the learned potential PET-OMat-S v1.0.0, corrected to the DFT points so far, 5 runs (109 atoms): 259 to 396 s each on 8 vCPUs (AMD EPYC, Intel Xeon).", "RPBE points that settle a minimum, and its search for lower states, in the DFT code, 3 runs (109 atoms): 39 to 55 s each on one H100.", "RPBE points that settle a saddle, and its search for lower states, in the DFT code, 5 runs (109 atoms): 48 to 86 s each on one H100.", "RPBE single point of a clean slab, with the search for lower states, in the DFT code (108 atoms): 435 s on 16 vCPUs (AMD EPYC).", "RPBE states of a free atom in the DFT code (1 atoms): 27 s on 8 vCPUs (AMD EPYC).", "RPBE single points for the adatom's vibrations in the DFT code, 6 runs (109 atoms): 38 to 58 s each on one H100.", "r²SCAN+rVV10 single point of a clean slab, with the search for lower states, in the DFT code (108 atoms): 1,013 s on 16 vCPUs (AMD EPYC).", "r²SCAN+rVV10 states of a free atom in the DFT code (1 atoms): 101 s on 8 vCPUs (AMD EPYC).", "r²SCAN+rVV10 points that settle a minimum, and its search for lower states, in the DFT code, 4 runs (109 atoms): 74 to 91 s each on one H100.", "r²SCAN+rVV10 points that settle a saddle, and its search for lower states, in the DFT code, 5 runs (109 atoms): 81 to 119 s each on one H100."]}